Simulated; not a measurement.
{"formula": "Ti2PdSi2", "space_group": "C2/m", "property": "optical response and colour of a metal", "method": {"name": "r²SCAN", "program": "dft", "known_error": "In our tests on 21 metals, its reflectance near 633 nm missed the measured one by 4 percentage points in the median, but by 19 to 28 in copper, TiN and AuAl₂, and in an earlier test by 38 in VN."}, "notes": ["The spectrum is that of independent particles, without local fields or spin–orbit coupling. The free electrons' damping isn't calculated, but taken as 0.1 eV. The transitions between bands are smeared by 0.1 eV, and their lifetimes, which would smooth peaks and dips, are left out.", "A reflectance is a flat surface's at normal incidence, and the colour is that of its mirror reflection in daylight. They and ε are means over polarisations. The film is free-standing and has that mean ε, and the sunlight is AM1.5G. The sphere is far smaller than the wavelength, and a value for a range is a mean over photon energy.", "The lowest plasmon is taken as the first energy at which ε₁ rises through zero with an ε₂ under 2, or under 5 if that zero is sharp. The strongest peak of energy loss can lie far higher. Over 8 eV ε₁ often grazes zero, so the plasmon can be many eV wide, and another zero could have counted. Its energy hasn't been tested against measurement."], "structure": {"cell": {"a": 9.923, "b": 3.798, "c": 9.044, "beta": 118.2}, "sites": [["Ti", "4i", 0.0155, 0, 0.1859], ["Ti", "4i", 0.1895, 0, 0.5966], ["Pd", "4i", 0.2856, 0, 0.1391], ["Si", "4i", 0.3698, 0, 0.9249], ["Si", "4i", 0.4678, 0, 0.6116]], "relaxed_in": "r²SCAN", "starting_structure": "a calculated one from the Alexandria database"}, "values": {"unscreened_plasma_energy_of_free_electrons_eV": 2.41, "least_unscreened_plasma_energy_over_polarisations_eV": 2.2, "polarisation_of_plasmon_and_onset": "in the direction in which the crystal conducts best", "lowest_plasmon_eV": 18.44, "interband_onset_eV": null, "reflectance_percent": {"450 nm": 47, "550 nm": 50, "633 nm": 52, "650 nm": 53}, "permittivity_at_633_nm": {"ε1": 1.6, "ε2": 20}, "interband_ε2": {"0.5 eV": 68, "0.75 eV": 42, "1 eV": 38, "1.25 eV": 33, "1.5 eV": 24, "2 eV": 19, "3 eV": 13, "5 eV": 10}, "colour_CIELAB": {"L*": 76, "a*": 0, "b*": 3, "C*": 3}, "sunlight_absorbed_by_an_opaque_piece_percent": 45, "daylight_through_a_10_nm_film_percent": 25, "width_of_hyperbolic_range_eV": 0.0, "absorption_of_a_small_sphere_in_water_um2_per_um3": {"400 to 700 nm": 15, "700 to 1350 nm": 5.2}, "mean_interband_ε2_from_800_to_2500_nm": 38}, "ground_state": {"method": "r²SCAN", "program": "dft", "energy_above_hull_meV_per_atom": 76, "magnetic_order": "none"}, "notes_on_the_results": {"notes": ["The free electrons' plasma energy is 2.41 eV (2.6 at 30° from a, 2.5 along b and 2.2 at 58° from c). The plasmon is given for light polarised in the direction in which the crystal conducts best. That polarisation's ε₁ first rises through zero at 0.30 eV, but with an ε₂ of 120 that is too damped to count as a plasmon. The lowest zero that is sharp, or has little loss, is the plasmon at 18.44 eV.", "For light polarised in the direction in which the crystal conducts best, the ε₂ of the transitions between bands is already over 1 at 0.3 eV, the lowest energy that is looked at, so no onset is given. A clear window, in which it stays under 1 just above the plasmon, is looked for only where the plasmon lies under 5 eV.", "At 633 nm, by axis, ε is −1.3 + 18i perpendicular to the bc plane, 2.0 + 22i along b and 4.1 + 19i along c. Depending on the polarisation, the reflectance runs from 50 to 53%, a contrast of 4 points by the unrounded values.", "The absorption of a small sphere of it in water has no strong, clear peak between 0.5 and 5 eV, but rises to 42 μm² per μm³ by 5 eV. The sphere's plasmon needs ε₁ near −3.5 and a small ε₂.", "From 0.3 eV, the lowest energy that is looked at, to 2.10 eV, ε₁ is negative for one polarisation and positive for another, and that is the widest of several such stretches. But to count as hyperbolic it has to be larger in size than ε₂ in both, and no such range is 0.05 eV wide. Within that stretch it comes nearest at 0.49 eV, where ε is −27 + 97i at 12° from c and 18 + 68i at 16° from a.", "The remaining notes are on the crystal's structure and ground state.", "Another structure of this formula, one from Alexandria in space group P4/mbm, lies 43 meV per atom below the crystal."]}, "run_times": {"this_property": ["r²SCAN single point with independent-particle optics (10 atoms, 480 k-points, 240-point k-mesh for the optics, 128 bands, k·p interpolation between the k-points): 23 s on 16 vCPUs (AMD EPYC)."]}}